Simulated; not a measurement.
{"formula": "LiAgV2O4F4", "space_group": "P2/c", "property": "dielectric response", "method": {"name": "r²SCAN perturbation theory, at 0 K", "program": "dft", "known_error": "In our tests against measurements, in r²SCAN, electronic permittivities under 5, in transition metals' compounds, were typically 10% off (4 crystals), and static ones under 20 were 4% off (85, mostly measured at room temperature)."}, "notes": ["The indices and the reflectance, at normal incidence, hold well below the gap and above the vibrations, and the polarisability is by Clausius and Mossotti's relation. A single permittivity is a mean over directions, and the single index and the reflectance follow from the mean electronic permittivity. The principal indices are listed lowest first, and the birefringence is their spread.", "Tensors have x along a and y in the plane of a and b, and a Born tensor is that of the atom at its site's listed position, with a row for each direction of the field. An element's sites are numbered in the structure's order.", "The listed frequencies are harmonic, at Γ and transverse, with each degenerate set given once. Stability away from Γ wasn't calculated.", "The remaining notes are on the crystal's structure and ground state.", "r²SCAN puts Cu's and Ag's filled d levels too high, so such a compound's gap is typically 0.8 to 1.5 eV too narrow, and can close."], "caution": "Some of these results are doubtful; see the notes after them.", "structure": {"cell": {"a": 9.859, "b": 5.718, "c": 4.856, "beta": 91.04}, "sites": [["Li", "2e", 0, 0.162, 0.25], ["Ag", "2f", 0.5, 0.1863, 0.25], ["V", "4g", 0.2477, 0.3312, 0.7483], ["O", "4g", 0.3255, 0.4057, 0.4394], ["O", "4g", 0.3514, 0.1404, 0.8755], ["F", "4g", 0.1147, 0.1408, 0.5987], ["F", "4g", 0.1237, 0.3753, 0.0502]], "relaxed_in": "r²SCAN", "starting_structure": "a measured one from the Crystallography Open Database"}, "values": {"static_permittivity": 12.0, "electronic_permittivity": 4.4, "ionic_permittivity": 7.56, "refractive_index": 2.1, "principal_refractive_indices": [1.887, 2.117, 2.274], "birefringence": 0.387, "reflectance_below_the_gap": 0.126, "electronic_polarisability_Å3_per_formula_unit": 17.4, "static_permittivity_tensor": [[8.2, 0, 1.17], [0, 11.0, 0], [1.17, 0, 16.7]], "electronic_permittivity_tensor": [[3.6, 0, 0.23], [0, 4.48, 0], [0.23, 0, 5.13]], "born_charges_e": [{"site": "Li", "mean": 1.49, "tensor": [[2.02, 0, 0.04], [0, 1.26, 0], [0.17, 0, 1.2]]}, {"site": "Ag", "mean": 1.05, "tensor": [[0.77, 0, -0.15], [0, 1.22, 0], [-0.32, 0, 1.16]]}, {"site": "V", "mean": 4.45, "tensor": [[3.21, 0.64, 0.06], [0.84, 4.14, -0.2], [0.5, 0.63, 6.01]]}, {"site": "O1", "mean": -1.96, "tensor": [[-0.65, 0.07, 0.19], [-0.07, -1.58, 1.13], [0.54, 1.53, -3.64]]}, {"site": "O2", "mean": -1.2, "tensor": [[-0.76, 0.37, -0.16], [0.85, -1.76, 0.45], [-0.65, 0.39, -1.07]]}, {"site": "F1", "mean": -1.29, "tensor": [[-1.75, -0.85, -0.56], [-0.75, -1.18, -0.39], [-0.59, -0.4, -0.93]]}, {"site": "F2", "mean": -1.28, "tensor": [[-1.45, -0.27, 0.52], [-0.28, -0.85, -0.2], [0.28, -0.37, -1.55]]}], "infrared_active_frequencies_cm-1": [85, 94, 118, 133, 156, 168, 170, 188, 213, 223, 229, 238, 253, 267, 279, 287, 317, 321, 337, 354, 367, 380, 400, 419, 448, 512, 520, 550, 592, 682, 770, 930, 960], "permittivity_that_each_adds": [0.23, 0.36, 0.0, 0.33, 0.07, 0.22, 0.0, 0.03, 0.33, 0.61, 1.08, 0.17, 0.51, 0.02, 0.24, 0.22, 0.81, 0.05, 0.02, 0.06, 0.04, 0.32, 0.02, 0.0, 0.3, 0.3, 0.24, 0.34, 0.04, 0.39, 0.1, 0.06, 0.04], "other_optical_frequencies_cm-1": [56, 67, 76, 86, 105, 126, 132, 166, 171, 174, 191, 205, 229, 232, 249, 259, 274, 276, 292, 309, 319, 339, 344, 369, 372, 398, 419, 478, 508, 530, 589, 612, 718, 771, 937, 977], "highest_polar_longitudinal_frequency_cm-1": 979}, "ground_state": {"method": "r²SCAN", "program": "dft", "energy_above_hull_meV_per_atom": 0, "magnetic_order": "none"}, "notes_on_the_results": {"notes": ["The k-mesh may be coarse for the vibrations. It wasn't refined further, since a small error in their forces would change the static permittivity by under 4%.", "Of the 7.56 that the ions add to the mean permittivity, 1.08 comes from the vibration at 229 cm⁻¹ (kinetic energy 33% F, 33% O and 28% V), 0.81 from that at 317 cm⁻¹ (43% Li, 38% O and 12% V) and 0.61 from that at 223 cm⁻¹ (47% Li and 37% F). The lowest vibration that adds 0.1 or more is at 85 cm⁻¹ (67% Ag, 13% F and 12% V), and adds 0.23. The polar vibrations' mean frequency, weighted by what each adds and taken over inverse squares, is 206 cm⁻¹.", "The lowest optical vibration's kinetic energy is 39% V, 35% O and 22% F, and the highest one's 73% O and 27% V.", "The structure's symmetry forbids piezoelectricity."]}, "run_times": {"this_property": ["r²SCAN DFPT Γ-point phonons, permittivity and Born charges with their ground state (24 atoms, 60 k-points, further k-points of its own for the field's response): 49 s on 16 vCPUs (AMD EPYC)."]}}